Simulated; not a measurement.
{"formula": "CaYCuTeSe2", "space_group": "Cmcm", "property": "self-trapping of a carrier as a small polaron", "of": {"carrier": "electron"}, "method": {"name": "r²SCAN+rVV10 supercell at one k-point, searched from several distortions in PBEsol, with the carrier's self-interaction avoided by taking its energy from an orbital of the distorted, neutral cell and its forces from a run with a twentieth of it", "program": "VASP 6.6.1, with our DFT code for the permittivities", "known_error": "In 34 cases in oxides and halides, of which only three were free holes, it agreed with measurement on whether a carrier traps itself."}, "notes": ["A starting distortion around a single atom was calculated for Y and Ca, and for no other element.", "Only a few of the crystal's bonds and sites were distorted, so a trap elsewhere isn't ruled out.", "The values leave out spin–orbit coupling.", "The remaining notes are on the crystal's structure and ground state.", "r²SCAN+rVV10 puts Cu's and Ag's filled d levels too high, so such a compound's gap is typically 0.6 to 1.1 eV too narrow, and can close."], "structure": {"cell": {"a": 4.034, "b": 13.549, "c": 11.07}, "sites": [["Ca", "4c", 0, 0.2187, 0.25], ["Y", "4a", 0, 0, 0], ["Cu", "4c", 0, 0.5242, 0.25], ["Te", "4c", 0, 0.9013, 0.25], ["Se", "8f", 0, 0.3648, 0.5766]], "relaxed_in": "r²SCAN+rVV10", "starting_structure": "a calculated one from the Open Quantum Materials Database"}, "values": {"trapping_energy_eV": 0.0}, "ground_state": {"method": "r²SCAN+rVV10", "program": "our DFT code", "energy_above_hull_meV_per_atom": 41, "magnetic_order": "none"}, "notes_on_the_results": {"notes": ["The supercell has 60 atoms, and its images lie 11.1 Å apart. In that cell, at one mean-value k-point, away from Γ, VASP relaxed three starting distortions with PBEsol, in which none bound the electron, and then the likeliest of them with r²SCAN+rVV10. In r²SCAN+rVV10, at that k-point, the undistorted cell's lowest empty orbital is 61% on Y, 18% on Ca, 10% on Se and 9% on Cu, counting only what lies within spheres about the atoms, which would miss much of it if it is s-like.", "No self-trapped electron was found. From the likeliest starting structure it spread too far to count as localised in both functionals, even when the forces that it exerts on the atoms were artificially increased. So the trapping energy is given as 0. A large polaron, wider than the cell, isn't ruled out."]}, "run_times": {"this_property": ["Our DFT code, r²SCAN single point, 2 runs (12 atoms): 12 s (40 k-points) and 36 s (144 k-points) on 4 vCPUs (AMD EPYC).", "Our DFT code, r²SCAN single point with band energies, 2 runs (12 atoms, 40 k-points): 16 s (bands at 4 k-points) and 27 s (bands at 52 k-points) on 4 vCPUs (AMD EPYC).", "Our DFT code, r²SCAN DFPT Γ-point phonons, permittivity and Born charges with their ground state (12 atoms, 96 k-points, further k-points of its own for the field's response): 2.7 min on 16 vCPUs (Intel Xeon)."]}}